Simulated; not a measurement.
{"material": "amorphous Si₃₉Ge₂₈S₃₃", "family": "selector and phase-change alloys", "design": {"base": "Si", "second": "Ge", "second_percent": 28, "third": "S", "third_percent": 33, "fourth": null, "fourth_percent": 0}, "nominal_atomic_percent": {"Ge": 28.0, "S": 33.0, "Si": 39.0}, "method": "One cell of this glass, which learned potentials quenched from the melt and DFT then relaxed. One cell's values scatter about the glass's. The melts were cooled under a load, which was chosen to bring six trial glasses near their measured densities. So fast a quench leaves more disorder than a real glass has, and the composition may really crystallise or unmix. VASP then calculated the cells in r²SCAN+rVV10 at one k-point, without spin. A cell counts as relaxed if no force is over 0.15 eV/Å. A learned potential proposes how the ions follow a strain or a field, and directions in which it slides are pinned. That can leave one cell's modulus a fifth too high. The moduli are Voigt's averages, an upper bound. Neighbours are counted within 0.4 Å of the sum of their covalent radii but not across four-membered rings, and their means are over the atoms. The mean bond length averages each kind of bond's median. The formation energy is from the elements' crystals and molecules, whose runs had their own cutoff and k-meshes, with no correction. The electrons' responses are plain r²SCAN's. The spectrum is of independent electrons on a finer mesh, with the empty bands raised by HSE06's shift. Tauc's line is fitted where α is 100,000 to 400,000 per cm. The index is at 1550 nm, from that spectrum alone. The index leaves out the defects' absorption, below the Tauc gap or under 0.25 eV in r²SCAN. A nearly gapless cell's index can be a fifth from the others'.", "check_against_measurements": {"summary": "Against measurements on chalcogenide films and glasses, this method's mean error, and its root-mean-square error in a change, were: density 3% low and 4% (32 cases, and 1 with no value); Young's modulus 14% low and 20% (32 cases); index 7% high and 11% (18 cases); dielectric constant κ 4% high and 24% (8 cases, and 2 with no value); Tauc gap 22% low and 29% (27 cases). Over amorphous materials of all sorts, they were 1% high and 2% for 50 bond lengths, and 1% high and 13% for 53 coordination numbers. Between like materials the Tauc gap did no better than predicting no change. There were too few cases to judge dielectric constant κ. No formation energy or thermal conductivity was compared.", "properties": {"density": {"bar": "met", "least_change_taken_as_resolved": "10%"}, "Young's modulus": {"bar": "missed, with an error in a change of 20%, against a bar of 13% and 44% for predicting no change", "least_change_taken_as_resolved": "22%"}, "refractive index": {"bar": "missed, with an error in a change of 11%, against a bar of 3.5% and 22% for predicting no change", "least_change_taken_as_resolved": "13%"}, "mean bond length": {"bar": "missed, with an error in a change of 2.7% among films, against a bar of 2% and 22% for predicting no change", "least_change_taken_as_resolved": "4%"}, "mean coordination number": {"bar": "missed, with an error in a change of 13% (15% among films), against a bar of 10% and 69% for predicting no change", "least_change_taken_as_resolved": "17%"}}, "failed": {"Tauc gap, between like materials": "an error in a change of 29%, against a bar of 9% and 24% for predicting no change"}}, "atoms_in_the_cell": {"Ge": 28, "S": 33, "Si": 39}, "density_g_per_cm3": 2.956, "youngs_modulus_gpa": 52.01, "mean_coordination": 3.32, "mean_bond_length_angstrom": 2.317, "formation_energy_ev_per_atom": -0.145, "static_dielectric_constant": 12.177, "refractive_index": 3.066, "tauc_gap_ev": 1.385, "bulk_modulus_gpa": 35.513, "shear_modulus_gpa": 20.706, "electronic_dielectric_constant": 8.944, "hse06_gap_between_levels_at_gamma_ev": 0.839, "failures": [], "structure_from_the_learned_potential": {"cubic_cell_side_angstrom": 13.33, "positions_angstrom": {"Ge": [[2.755, 11.471, 10.925], [11.252, 2.91, 5.858], [9.597, 5.393, 10.349], [6.072, 4.94, 10.609], [10.312, 8.185, 7.395], [0.047, 1.727, 9.18], [10.943, 5.01, 2.567], [0.024, 7.008, 4.476], [9.348, 10.261, 6.447], [13.137, 11.445, 8.217], [1.792, 1.288, 12.84], [3.983, 0.285, 0.291], [8.305, 5.353, 6.205], [5.548, 9.047, 10.383], [5.051, 10.573, 8.395], [13.028, 8.879, 2.9], [11.492, 7.281, 1.686], [3.735, 1.583, 9.181], [5.9, 2.687, 9.67], [9.195, 1.444, 11.366], [1.723, 9.277, 10.91], [10.328, 12.824, 10.339], [4.633, 12.856, 2.583], [8.675, 6.598, 8.346], [6.451, 7.084, 9.227], [0.846, 12.633, 11.841], [6.0, 9.667, 12.735], [0.279, 2.605, 1.163]], "S": [[3.497, 9.009, 7.679], [7.367, 6.924, 12.854], [3.168, 2.256, 7.095], [8.431, 10.083, 11.973], [6.247, 9.997, 5.679], [7.396, 6.746, 4.647], [11.026, 11.376, 13.301], [1.687, 7.425, 5.907], [7.023, 3.532, 6.357], [3.769, 7.062, 12.696], [6.167, 12.722, 10.832], [4.457, 8.228, 3.655], [3.419, 11.697, 4.109], [1.366, 3.533, 4.288], [4.54, 3.913, 0.469], [5.668, 1.221, 3.684], [8.025, 0.52, 7.666], [1.615, 8.553, 1.551], [12.676, 5.649, 7.797], [11.439, 1.177, 1.39], [0.342, 11.909, 1.843], [9.607, 8.487, 1.403], [6.148, 11.172, 2.389], [8.238, 0.38, 1.393], [1.79, 12.425, 7.258], [9.972, 1.388, 4.784], [12.397, 3.543, 12.688], [10.506, 11.662, 3.379], [8.182, 10.553, 8.465], [7.667, 3.775, 2.544], [13.262, 0.294, 4.198], [3.806, 5.409, 7.693], [1.452, 5.041, 1.363]], "Si": [[0.635, 8.919, 13.023], [12.504, 7.114, 12.827], [9.156, 3.976, 0.974], [11.177, 8.848, 9.562], [5.002, 10.272, 3.942], [9.129, 8.126, 12.703], [5.584, 2.047, 0.084], [10.818, 7.254, 11.25], [2.091, 4.647, 11.014], [9.546, 10.561, 10.087], [11.249, 2.332, 8.207], [0.129, 2.122, 5.291], [4.16, 5.059, 12.033], [6.828, 1.886, 2.023], [0.137, 9.178, 9.075], [5.746, 7.887, 5.358], [10.125, 0.254, 8.108], [0.08, 4.871, 3.108], [1.289, 1.323, 7.187], [9.614, 3.132, 9.607], [11.151, 11.902, 6.85], [3.432, 12.452, 8.845], [11.641, 6.587, 6.122], [4.825, 7.29, 7.444], [11.604, 12.384, 1.729], [9.588, 1.721, 0.389], [0.448, 5.168, 12.722], [8.048, 5.001, 12.17], [0.859, 7.184, 7.872], [4.766, 11.815, 12.226], [10.372, 4.97, 5.001], [3.519, 7.809, 10.649], [12.701, 12.952, 10.065], [1.903, 2.371, 10.628], [7.711, 2.583, 8.168], [6.753, 1.387, 11.44], [11.287, 13.047, 4.824], [2.513, 6.198, 9.251], [13.157, 11.085, 13.257]]}}, "structure_relaxed_by_dft": {"cubic_cell_side_angstrom": 13.299, "positions_angstrom": {"Ge": [[2.79, 11.435, 10.852], [11.213, 2.897, 5.844], [9.593, 5.408, 10.35], [6.06, 4.92, 10.634], [10.285, 8.18, 7.381], [0.057, 1.732, 9.14], [10.909, 5.008, 2.52], [13.282, 7.008, 4.416], [9.274, 10.222, 6.401], [13.068, 11.417, 8.174], [1.797, 1.289, 12.777], [3.976, 0.281, 0.247], [8.297, 5.334, 6.182], [5.617, 8.941, 10.409], [4.931, 10.485, 8.47], [13.056, 8.999, 2.935], [11.539, 7.311, 1.735], [3.768, 1.599, 9.121], [5.929, 2.687, 9.647], [9.201, 1.441, 11.345], [1.719, 9.255, 10.859], [10.299, 12.783, 10.293], [4.593, 12.817, 2.553], [8.684, 6.561, 8.306], [6.453, 7.009, 9.178], [0.877, 12.591, 11.781], [6.001, 9.709, 12.747], [0.322, 2.534, 1.166]], "S": [[3.433, 8.955, 7.658], [7.34, 6.949, 12.882], [3.217, 2.211, 7.006], [8.408, 10.103, 11.987], [6.104, 10.023, 5.776], [7.401, 6.819, 4.687], [11.041, 11.338, 13.238], [1.663, 7.42, 5.889], [6.978, 3.537, 6.342], [3.771, 7.034, 12.691], [6.235, 12.673, 10.756], [4.43, 8.215, 3.691], [3.343, 11.698, 4.084], [1.359, 3.521, 4.244], [4.59, 3.919, 0.475], [5.624, 1.205, 3.676], [7.99, 0.504, 7.627], [1.705, 8.641, 1.536], [12.664, 5.596, 7.741], [11.418, 1.171, 1.369], [0.379, 11.941, 1.809], [9.636, 8.524, 1.452], [6.107, 11.105, 2.422], [8.209, 0.35, 1.413], [1.78, 12.396, 7.213], [9.937, 1.379, 4.732], [12.354, 3.499, 12.659], [10.463, 11.626, 3.317], [8.094, 10.476, 8.456], [7.673, 3.747, 2.595], [13.234, 0.267, 4.222], [3.759, 5.345, 7.702], [1.45, 5.002, 1.354]], "Si": [[0.671, 8.889, 12.996], [12.493, 7.097, 12.817], [9.114, 3.947, 0.982], [11.136, 8.84, 9.561], [4.919, 10.271, 3.974], [9.109, 8.15, 12.737], [5.581, 2.041, 0.089], [10.796, 7.275, 11.273], [2.065, 4.635, 10.999], [9.489, 10.53, 10.047], [11.201, 2.33, 8.185], [0.123, 2.12, 5.264], [4.134, 5.038, 12.017], [6.81, 1.872, 2.036], [0.12, 9.167, 9.031], [5.712, 7.888, 5.39], [10.095, 0.239, 8.063], [0.067, 4.874, 3.097], [1.312, 1.34, 7.137], [9.606, 3.148, 9.608], [11.095, 11.844, 6.797], [3.417, 12.454, 8.767], [11.604, 6.572, 6.097], [4.775, 7.229, 7.452], [11.593, 12.358, 1.697], [9.561, 1.69, 0.406], [0.416, 5.131, 12.696], [8.04, 5.05, 12.177], [0.841, 7.161, 7.857], [4.795, 11.802, 12.148], [10.34, 4.955, 4.96], [3.52, 7.773, 10.641], [12.678, 12.909, 10.024], [1.914, 2.365, 10.568], [7.721, 2.569, 8.124], [6.759, 1.372, 11.427], [11.232, 12.993, 4.784], [2.491, 6.169, 9.257], [13.164, 11.044, 13.227]]}}, "run_times": ["melt and quench on a learned NEP in LAMMPS, and an anneal on PET-MAD-S 1.6, 6 runs (100 atoms): 884 to 1,025 s each on 4 vCPUs (Intel Xeon).", "r²SCAN+rVV10 relaxation in VASP, 6 runs (100 atoms): 237 to 797 s each on 16 vCPUs (AMD EPYC, Intel Xeon).", "r²SCAN response to a field in VASP, 4 runs (100 atoms): 1,117 to 2,822 s each on 16 vCPUs (AMD EPYC, Intel Xeon).", "r²SCAN+rVV10 force constants in VASP, 4 runs (100 atoms): 296 to 639 s each on 16 vCPUs (AMD EPYC, Intel Xeon).", "r²SCAN+rVV10 elastic constants in VASP, 6 runs (100 atoms): 574 to 985 s each on 16 vCPUs (AMD EPYC, Intel Xeon).", "HSE06 levels in VASP, 4 runs (100 atoms): 82 to 243 s each on 16 vCPUs (AMD EPYC, Intel Xeon).", "r²SCAN optical spectrum in VASP, 4 runs (100 atoms): 415 to 759 s each on 16 vCPUs (AMD EPYC, Intel Xeon)."]}